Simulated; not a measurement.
{"formula": "Ag3PuI2F6", "space_group": "C2/m", "property": "Bader charges", "method": {"name": "r²SCAN+U (U = 1 eV on Pu), with Bader's analysis of the density", "program": "our DFT code", "known_error": "In our tests on over 100 crystals, our DFT code's and VASP's mean charges of an element differed by 0.01 e in the median, and by about 0.3 e at most, in perchlorates, where our DFT code's match a calculation with all the electrons."}, "notes": ["Sites are numbered by element in the order of the structure's list, and are given only where an element's atoms differ by 0.05 e or more.", "A Bader charge is not an oxidation state: in a salt it's usually smaller, and in an alloy it also counts how the atoms share the space.", "Our own script averages the atoms' charges, and gives any maximum of the density on a bond between two like atoms of a non-metal or metalloid to those atoms.", "The values leave out spin–orbit coupling.", "The remaining notes are on the crystal's structure and ground state.", "The ground state's two gaps alone don't show whether spin–orbit coupling has inverted the bands.", "r²SCAN+U can choose the wrong magnetic order, or give one to a crystal that really has none."], "caution": "The crystal's structure or ground state is in some doubt; see the notes after the results.", "structure": {"cell": {"a": 14.567, "b": 7.293, "c": 4.961, "beta": 91.9}, "sites": [["Ag", "2a", 0, 0, 0], ["Ag", "4f", 0.25, 0.25, 0.5], ["Pu", "2d", 0, 0.5, 0.5], ["I", "4i", 0.1864, 0, 0.1368], ["F", "4i", 0.3759, 0, 0.6941], ["F", "8j", 0.0527, 0.2935, 0.7483]], "relaxed_in": "r²SCAN+U (U = 1 eV on Pu)", "starting_structure": "a calculated one from the Alexandria database"}, "values": {"mean_charges_e": {"Ag": 0.53, "Pu": 2.93, "I": -0.25, "F": -0.67}, "charges_of_unlike_sites_e": {"Ag1": 0.63, "Ag2": 0.48}, "mean_basin_volumes_Å3": {"Ag": 22.9, "Pu": 14.9, "I": 40.8, "F": 16.3}}, "ground_state": {"method": "r²SCAN+U", "program": "our DFT code", "energy_above_hull_meV_per_atom": 114, "magnetic_order": "ferromagnetic", "kind_of_order_is_decided_in_this_method": false}, "notes_on_the_results": {"notes": ["The remaining notes are on the crystal's structure and ground state.", "The ground state's moments on plutonium are the spins alone, without the orbital moments that spin–orbit coupling brings. The real moments on plutonium, and their order, may be quite different, or they may vanish.", "The magnetic order is undecided, since the lowest states are too close to rank with confidence."]}, "run_times": {"this_property": ["Our DFT code, r²SCAN+U single point with Bader charges (12 atoms, 384 k-points, spin-polarised): 91 s on 16 vCPUs (Intel Xeon)."]}}